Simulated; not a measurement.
{"formula": "Ti2AlSi2", "space_group": "P4/mbm", "property": "optical response and colour of a metal", "method": {"name": "r²SCAN", "program": "dft", "known_error": "In our tests on 21 metals, its reflectance near 633 nm missed the measured one by 4 percentage points in the median, but by 19 to 28 in copper, TiN and AuAl₂, and in an earlier test by 38 in VN."}, "notes": ["The spectrum is that of independent particles, without local fields or spin–orbit coupling. The free electrons' damping isn't calculated, but taken as 0.1 eV. The transitions between bands are smeared by 0.1 eV, and their lifetimes, which would smooth peaks and dips, are left out.", "A reflectance is a flat surface's at normal incidence, and the colour is that of its mirror reflection in daylight. They and ε are means over polarisations. The film is free-standing and has that mean ε, and the sunlight is AM1.5G. The sphere is far smaller than the wavelength, and a value for a range is a mean over photon energy.", "These are the figures of the magnetic order that is given, and can change much with that order. The plasma energy and colour can be far off if the moments are false.", "The lowest plasmon is taken as the first energy at which ε₁ rises through zero with an ε₂ under 2, or under 5 if that zero is sharp. The strongest peak of energy loss can lie far higher. Over 8 eV ε₁ often grazes zero, so the plasmon can be many eV wide, and another zero could have counted. Its energy hasn't been tested against measurement."], "caution": "The crystal's structure or ground state is in some doubt; see the notes after the results.", "values": {"unscreened_plasma_energy_of_free_electrons_eV": 3.06, "least_unscreened_plasma_energy_over_polarisations_eV": 3.01, "polarisation_of_plasmon_and_onset": "none, as they are those of the mean ε", "lowest_plasmon_eV": 18.31, "interband_onset_eV": null, "reflectance_percent": {"450 nm": 51, "550 nm": 55, "633 nm": 52, "650 nm": 52}, "permittivity_at_633_nm": {"ε1": 13, "ε2": 25}, "interband_ε2": {"0.5 eV": 41, "0.75 eV": 28, "1 eV": 20, "1.25 eV": 17, "1.5 eV": 17, "2 eV": 26, "3 eV": 16, "5 eV": 12}, "colour_CIELAB": {"L*": 78, "a*": -1, "b*": 2, "C*": 3}, "sunlight_absorbed_by_an_opaque_piece_percent": 48, "daylight_through_a_10_nm_film_percent": 18, "width_of_hyperbolic_range_eV": 0.0, "absorption_of_a_small_sphere_in_water_um2_per_um3": {"400 to 700 nm": 11, "700 to 1350 nm": 4.4}, "mean_interband_ε2_from_800_to_2500_nm": 23}, "structure": {"cell": {"a": 6.475, "c": 3.538}, "sites": [["Ti", "4g", 0.1687, 0.6687, 0], ["Al", "2b", 0, 0, 0.5], ["Si", "4h", 0.371, 0.871, 0.5]], "relaxed_in": "r²SCAN", "starting_structure": "a calculated one from the Alexandria database"}, "ground_state": {"method": "r²SCAN", "program": "dft", "energy_above_hull_meV_per_atom": 71, "magnetic_order": "ferromagnetic"}, "notes_on_the_results": {"notes": ["The free electrons' plasma energy is 3.06 eV (3.0 across c and 3.2 along c). The mean ε₁ first rises through zero at 0.78 eV, but with an ε₂ of 28 that is too damped to count as a plasmon. The lowest zero that is sharp, or has little loss, is the plasmon at 18.31 eV.", "Up to 8 eV, the mean ε₂ of the transitions between bands has a local peak of 27 at 2.1 eV. It is already over 1 at 0.3 eV, the lowest energy that is looked at, so no onset is given. A clear window, in which it stays under 1 just above the plasmon, is looked for only where the plasmon lies under 5 eV.", "At 633 nm, depending on the polarisation, it reflects 55% across c and 48% along c, a contrast of 7 points.", "The absorption of a small sphere of it in water has no strong, clear peak between 0.5 and 5 eV, but rises to 40 μm² per μm³ by 5 eV. The sphere's plasmon needs ε₁ near −3.5 and a small ε₂.", "From 4.04 eV to 5.46 eV, ε₁ is negative for one polarisation and positive for another, and that is the widest of several such stretches. But to count as hyperbolic it has to be larger in size than ε₂ in both, and no such range is 0.05 eV wide. Within that stretch it comes nearest at 5.06 eV, where ε is 2.7 + 13i across c and −2.4 + 11i along c.", "The remaining notes are on the crystal's structure and ground state.", "DFT often gives a metal weak moments that the real one lacks, so this one's may not be real."]}, "run_times": {"this_property": ["r²SCAN single point with independent-particle optics (10 atoms, 576 k-points, 288-point k-mesh for the optics, 104 bands, k·p interpolation between the k-points, spin-polarised): 1.9 min on 4 vCPUs (Intel Xeon)."]}}